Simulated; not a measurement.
{"formula": "ZrPt3", "space_group": "Pm-3m", "property": "relaxed structure and formation energy", "method": {"name": "r²SCAN", "program": "our DFT code", "known_error": "On alloys and other crystals with few anions or none in our tests, it missed measured formation enthalpies by 0.05 eV per atom and volumes by 1.5% on average."}, "notes": ["A learned potential took the relaxation's first steps, and DFT finished it. No distortion of lower symmetry was looked for, except any that an order of spins or orbitals brings, so the crystal may be unstable against one.", "The values with spin–orbit coupling rest on a further run, with no atom moved. All the others leave it out. In our tests on six compounds, our DFT code and VASP differed by 0.01 eV per atom on average in the coupling's effect on the formation energy.", "The hull is built from a list of measured and predicted phases of these elements, in the same method. Most of those were relaxed by a learned potential and then loosely by DFT, which in a few left the potential's cell as it was.", "In our tests the cohesive energies of 22 transition metals missed by 0.4 eV per atom on average, and a compound carries its elements' errors in proportion.", "The states at the Fermi level are averaged over about 0.1 eV.", "The formation energy is relative to ω-Zr (lower in r²SCAN than its usual form) and fcc Pt.", "A real form can lie above another if it is made at high pressure or temperature. DFT can also misrank two forms, as r²SCAN puts rutile above anatase, and hcp Co above bcc."], "values": {"formation_energy_eV_per_atom": -1.105, "energy_above_hull_meV_per_atom": 14, "cohesive_energy_eV_per_atom": 6.79, "band_gap_eV": 0.0, "states_at_fermi_level_per_eV_per_atom": 0.11, "unenhanced_sommerfeld_coefficient_mJ_per_K2_per_mol_of_atoms": 0.26, "density_g_per_cm3": 17.27, "volume_Å3_per_atom": 16.26, "magnetic_order": "none", "formation_energy_with_spin_orbit_eV_per_atom": -1.075, "band_gap_with_spin_orbit_eV": 0.0, "states_at_fermi_level_with_spin_orbit_per_eV_per_atom": 0.1, "dimensions_of_bonding": 3, "is_polar": false, "nearest_neighbours_Å": {"Zr–Pt": 2.84}, "neighbours": {"Zr": "12 Pt at 2.84 Å [cuboctahedron]", "Pt": "4 Zr at 2.84 Å and 8 Pt at 2.84 Å [cuboctahedron]"}, "lowest_mixture_of_other_formulas": [{"formula": "Zr8Pt21", "space_group": "P-1", "share_of_atoms": 0.659, "formation_energy_eV_per_atom": -1.023, "structure_is_by_analogy": true}, {"formula": "ZrPt4", "space_group": "P4/mmm", "share_of_atoms": 0.341, "formation_energy_eV_per_atom": -0.893, "structure_is_by_analogy": true}], "energy_above_that_mixture_meV_per_atom": -126}, "measured": ["Measured at an unlisted temperature: a = 3.990 Å (Naturwissenschaften 55, 542, 1968; COD 1522858). The relaxed volume is 2.4% larger.", "Measured on ZrPt3 (P63/mmc): formation enthalpy -552 kJ/mol (298 K).", "Measured on ZrPt3 (P63/mmc): formation enthalpy -552 kJ/mol, or -1.43 eV/atom (298 K).", "Measured: volume 15.88 Å³/atom (diffraction)."], "structure": {"cell": {"a": 4.022}, "sites": [["Zr", "1a", 0, 0, 0], ["Pt", "3c", 0, 0.5, 0.5]], "relaxed_in": "r²SCAN", "before_relaxation": {"source": "a measured one from the Crystallography Open Database", "space_group": "Pm-3m", "cell": {"a": 3.99}, "sites": [["Zr", "1a", 0, 0, 0], ["Pt", "3c", 0, 0.5, 0.5]]}}, "notes_on_the_results": {"notes": ["The crystal lies 14 meV per atom above another structure of this formula, one from the Materials Project in space group P6_3/mmc. That structure has a formation energy of −1.119 eV per atom and 16.3 Å³ per atom, and is listed with 16 atoms in its primitive cell. On its own mesh of k-points, that structure's gap is zero in r²SCAN. The Materials Project or the COD lists a sample in that space group.", "The relaxed crystal is itself among the listed phases, one from the Materials Project, and the Materials Project or the COD lists a sample in its space group.", "No lower state came from starting with parallel spins.", "Its electrons could fill whole bands, but these overlap the next by at least 1.97 eV."]}, "run_times": {"relaxation_and_ground_state": ["Our DFT code, r²SCAN single point, 4 runs (4 atoms): from 3 s (500 k-points, light settings) to 11 s (500 k-points, spin-polarised, light settings) on 4 vCPUs, summing to 29 s.", "Our DFT code, r²SCAN relaxation, 2 runs (4 atoms, 4 steps): 10 s (9×9×9 k-mesh) and 28 s (3,456 k-points) on 4 vCPUs.", "Our DFT code, r²SCAN single point with band energies (4 atoms, 686 k-points, bands at 140 k-points): 12 s on 4 vCPUs (Intel Xeon).", "Our DFT code, r²SCAN single point with density of states (4 atoms, 2,000 k-points): 7 s on 4 vCPUs (AMD EPYC).", "Our DFT code, r²SCAN+SOC single point with density of states (4 atoms, 2,000 k-points): 10 s on 16 vCPUs (AMD EPYC).", "Together these used 8.4 vCPU-minutes."]}}